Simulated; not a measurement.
{"step": "PH2* → PH* + H*", "face": "RuAl(110)", "about": "Part of a network of reactions for the thermal atomic layer deposition of RuAl on itself. The slab was cut from the crystal at rev-vdW-DF2's lattice (a = 2.993 Å), and is 6.3 Å thick, with its lowest 50% of atoms held and Al and Ru outermost. In rev-vdW-DF2 its surface energy is 42% above that of the lowest face that was tried, (100), at chemical potentials midway between those of the film's equilibria with its two neighbouring solids. In rev-vdW-DF2's tests of this slab with Cl, CO and an adatom, a finer k-mesh than the energies' moved an energy of adsorption by up to 0.007 eV (0.4%), a wider cell (where the site was the same) by 0.01 eV (0.6%), and more held layers by 0.05 eV (2.7%), where the percentages are of those energies' mean size. The clean slab has no moment in rev-vdW-DF2, but r²SCAN+rVV10 has a magnetic state that is 1 meV an atom lower, which isn't used.", "method": "Plane-wave PAW DFT in our DFT code. rev-vdW-DF2 made the structures and vibrations, from starts that learned potentials proposed, and r²SCAN+rVV10, optB88-vdW and RPBE are single points on those structures. optB88-vdW is close kin to rev-vdW-DF2, so their agreement shows little, and RPBE has no dispersion, so it binds large fragments too weakly. A star marks what is adsorbed. Each fragment is alone in its cell on a clean face, where a film that grows is crowded and rough. Energies are electronic, with no zero-point energy unless they say so. The slab is Al32Ru32, with its lowest 32 atoms held, in a cell of 1.01 nm² by 22.5 Å, with a dipole correction. Its k-mesh is 2×2 shifted for structures and 3×3 for energies, which are extrapolated from a Gaussian smearing of 0.2 eV. Each energy had a search for lower electronic states. rev-vdW-DF2's also tested for a magnet, and the other methods have spin only where it found one. Wavenumbers are with the slab held still, so by the reduced mass the stretch of a bond to one of its atoms is too low, by up to about half where that atom is much the lighter. Reactants and products are each at their lowest found, and apart, from runs that aren't among those timed here. Atoms count as bonded within 1.22 times the sum of their covalent radii plus 0.1 Å, and hollows of different stacking aren't told apart.", "search": "The learned potential PET-MAD began 18 scans and 40 guesses with the bonds half made, and refined the lowest, which it also tried at 24 other places. Another learned potential climbed from 32 copies of the lowest tops. DFT tried 1 of the lowest paths, and a lower one may exist. Moves between sites and conformers are taken to be faster than the step. One calculator jumped between all these structures, which is the likely cause of any warning on its trajectory's energy.", "known_errors": ["Against 15 barriers of small molecules on Ru, Rh, Ir and NiAl, derived from measurements (three are those of functionals that match molecular beams, one of them RPBE), the mean absolute error was 0.41 eV (46% of the mean size) in rev-vdW-DF2, 0.50 (55%) in r²SCAN+rVV10, 0.35 (39%) in optB88-vdW and 0.16 (18%) in RPBE. On average rev-vdW-DF2 put the 7 from the gas 0.56 eV (77%) too low, the 5 splittings on the surface 0.29 eV (31%) too low and the 3 recombinations 0.28 eV (22%) too high. In rev-vdW-DF2, 29 differences between them of over 0.2 eV (0.87 on average) were 58% off, and 86% had the right sign. So rev-vdW-DF2 missed our pass mark (0.2 eV and 25%, with differences under 50% off and 85% right in sign). RPBE met it. Trends between faces are barely tested. No measured case had a halogen, a precursor or a large ligand, or was on Mo or a silicide.", "A random 162 steps were searched again on PET-MAD alone, about three times as hard and from another seed. In rev-vdW-DF2 its top was over 0.1 eV lower (about 14% of a typical barrier) in 24, and that much higher in 11. Only 10 of the lower ones were converged saddles that lead to the products, and those were at most 0.5 eV lower.", "As a test of the program alone, VASP made r²SCAN+rVV10 single points on the same structures for 1099 steps of smaller fragments without spin. Its barriers differed from our DFT code's by a mean 0.004 eV (0.6% of their mean size), and by at most 0.03."], "outcome": "The top is a saddle that was converged on DFT's forces, with a negative curvature along its mode. DFT relaxations from its two sides gave the structures before and after it. Those could stop at 0.05 eV/Å, so either may be a shelf and no true minimum. The saddle's mode hardly changes the reacting P–H distance, so it's mainly another motion, such as a turn, a slide or an approach to the slab.", "top_above_the_reactants_eV": {"rev-vdW-DF2": 0.43, "r²SCAN+rVV10": 0.44, "optB88-vdW": 0.45, "RPBE": 0.46, "range": "0.03 eV, 7% of their mean size (0.02 eV without RPBE)"}, "reaction_energy_eV": {"rev-vdW-DF2": -0.34, "r²SCAN+rVV10": -0.39, "optB88-vdW": -0.29, "RPBE": -0.23, "range": "0.16 eV, 51% of their mean size (0.10 eV without RPBE)", "signs": "agree"}, "rates": {"about": "By transition-state theory, at kT/h over the highest in free energy of the top and the two sides, with no tunnelling, diffusion or count of equivalent paths. Where two fragments meet, a constant is per site, and is to be multiplied by both coverages. The adsorbate's atoms vibrate harmonically on a rigid slab, with imaginary modes and those under 50 cm⁻¹ raised to that, which understates the entropy of what is loosely bound.", "°C": [200, 300, 400], "forward": {"rev-vdW-DF2_zero_point_change_to_the_top_eV": -0.07, "rev-vdW-DF2_prefactor_over_the_top_at_300_°C_per_s": "1.1e+13", "log10_rate_constant_per_s": {"rev-vdW-DF2": [9.1, 9.8, 10.3], "r²SCAN+rVV10": [9.1, 9.8, 10.3], "optB88-vdW": [8.9, 9.7, 10.2], "RPBE": [8.8, 9.6, 10.1], "range": [0.3, 0.2, 0.2], "range_without_RPBE": [0.2, 0.1, 0.1]}}, "backward": {"rev-vdW-DF2_zero_point_change_to_the_top_eV": 0.03, "rev-vdW-DF2_prefactor_over_the_top_at_300_°C_per_s": "7.8e+12", "log10_rate_constant_per_s": {"rev-vdW-DF2": [4.3, 5.9, 6.9], "r²SCAN+rVV10": [3.8, 5.4, 6.5], "optB88-vdW": [4.7, 6.1, 7.2], "RPBE": [5.1, 6.5, 7.5], "range": [1.3, 1.1, 1.0], "range_without_RPBE": [0.9, 0.7, 0.7]}}}, "in_rev-vdW-DF2": {"apart": {"PH2*": "P to 2 Al and 2 Ru", "H*": "H to 2 Ru", "PH*": "P to 1 Al and 2 Ru"}, "along_the_path": {"before": {"eV_against_the_top_on_the_structures_mesh": -0.41, "parting_P1–H2_Å": 1.43, "bonded": "P to 2 Al and 2 Ru"}, "top": {"eV_against_the_top_on_the_structures_mesh": 0.0, "parting_P1–H2_Å": 1.47, "bonded": "P to 1 Al and 2 Ru"}, "after": {"eV_against_the_top_on_the_structures_mesh": -0.8, "parting_P1–H2_Å": 3.12, "bonded": "P to 1 Al and 2 Ru; H to 1 Al and 2 Ru"}}, "at_the_top": {"bonds_to_the_slab_Å": {"P1–Ru(s)": [2.26, 2.42], "P1–Al(s)": [2.65]}, "own_bonds_Å": {"P1–H2": 1.47, "P1–H3": 1.43}, "bader_charge_e": -0.27, "bader_charges_e": {"P1": 0.51, "H2": -0.35, "H3": -0.44}, "work_function_eV": {"clean": 4.91, "with_it": 4.74}, "d_band_centre_of_the_bonded_atoms_when_clean_eV": -0.83, "largest_move_of_a_slab_atom_Å": 0.13, "wavenumbers_cm-1": "533i 131 195 284 448 503 967 2002 2227", "structure_Å": "P1 0.00 0.00 1.83; H2 -1.31 -0.51 2.25; H3 0.83 -0.80 2.69; Al(s) 1.43 -1.17 -0.07; Ru(s) 0.55 1.35 0.10; Ru(s) -1.19 -1.17 0.09"}}, "run_times": ["a search for a fragment's poses with the learned potential PET-MAD (67 atoms): 93 s on 16 vCPUs (AMD EPYC).", "a search for a step's saddles with the learned potential PET-MAD (67 atoms): 711 s on 16 vCPUs (AMD EPYC).", "rev-vdW-DF2 search for a saddle and its ends in our DFT code, with the learned potential PET-MAD choosing the steps (67 atoms): 221 s on 16 vCPUs (AMD EPYC).", "rev-vdW-DF2 relaxation of a slab in our DFT code (64 atoms): 22 s on 16 vCPUs (AMD EPYC).", "rev-vdW-DF2 single point on a slab in our DFT code, with a search for lower electronic states, 3 runs (64 to 67 atoms): 40 to 566 s each on 16 vCPUs (Intel Xeon).", "r²SCAN+rVV10 single point on a slab in our DFT code, with a search for lower electronic states, 2 runs (64 to 67 atoms): 60 to 100 s each on 16 vCPUs (AMD EPYC).", "optB88-vdW single point on a slab in our DFT code, with a search for lower electronic states, 2 runs (64 to 67 atoms): 37 to 61 s each on 16 vCPUs (AMD EPYC, Intel Xeon).", "RPBE single point on a slab in our DFT code, with a search for lower electronic states, 2 runs (64 to 67 atoms): 22 to 28 s each on 16 vCPUs (Intel Xeon).", "searches for saddles and their ends with a learned potential, and not DFT (67 atoms): 26 s on one shared H100.", "rev-vdW-DF2 force constants of an adsorbate by finite differences in our DFT code (67 atoms): 365 s on 16 vCPUs (Intel Xeon)."]}